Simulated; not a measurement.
{"film": "amorphous Ga–Zn oxide (Ga:Zn = 5:1)", "defect": "one added H", "method": "Plane-wave PAW DFT in VASP 6.6.1, with the potentials In_d, Ga_d_GW, Zn, O and H, at 450 eV, in a periodic amorphous cell of about 72 metal atoms, made self-consistent at the one k-point (¼, ¼, ¼). Each run begins with a rough one in PBEsol, which in a charged cell gives a BRMIX warning, as it starts from neutral atoms. Every run is a single point at a structure that r²SCAN relaxed in our DFT code, in a cell that a learned potential had quenched. A defect's structure is a minimum from a search about one site. It needn't be the lowest there, nor its charge the stable one. The cell has one defect for about 100 O, and a uniform background cancels any charge. Its O are matched to the perfect film's by the least movement, which also names any vacant site, and a distance from the defect is from the nearest of that site and its H. r²SCAN and LAK are meta-GGAs, and HSE06 is a screened hybrid. A quadrupole coupling, as NMR sees it, is C_Q = eQV_zz/h, where V_zz is the largest principal value in size of the electric field gradient at the nucleus, with the atoms at rest and no spin. η is that tensor's asymmetry, from 0 to 1, and near 1 the sign of C_Q means little. Q is 2.85783 for ²H, −25.58 for ¹⁷O, 772 for ¹¹⁵In, 107 for ⁷¹Ga and 122 for ⁶⁷Zn, in mb (Pyykkö, Mol. Phys. 116, 1328, 2018), the last good to 8%. The cores are frozen, so their polarisation is left out. The atoms described are any H, any hydroxyl's O, the nearest metal to any H on metal and, where electrons are trapped, the nearby metal or pair of metals whose spheres gain most s electrons in r²SCAN. Beside an H, those must also match the metals that hold the electrons in our DFT code. If that leaves no O or no metal, the most changed one is added, which is that within 4 Å whose 1s level the defect moves most, up or down. In, Ga and Zn count as bonded to O within 2.65, 2.35 and 2.5 Å, and to H within 2.45, 2.2 and 2.25, and H to O within 1.3.", "film's_making": "The film is modelled by 8 cubic, periodic and stoichiometric cells of 174 atoms, with no surface and no hydrogen of their own. A learned potential cooled each from a melt, at 10 K/ps from 1,900 to 700 K, at no pressure. r²SCAN relaxed the cells to zero pressure, though a cube keeps a shear stress of about 1 GPa, and aged them: it put a vacancy (neutral, and +2) or a proton at each O, or a hydride beside each metal atom, relaxed, undid that and relaxed again, and kept any form that was over 0.04 eV lower with no O–O or metal–metal bond. A wider search can still find lower ones. A sputtered or ALD film isn't made so, and its structure may differ.", "known_errors": "Against PySCF's r²SCAN with all electrons in 11 small molecules, the gradients at In, Ga and Zn were on average 10 to 12% too small with the usual potentials, and 2 to 4% with semicore ones, which free the next s and p shells. With either they were about 4% too small at O, and 3% too large at H. In four cells of amorphous InGaZnO₄, semicore potentials raised In's by 10%, Ga's by 9% and Zn's by 4%. No value here is corrected for that. In five defects' cells with the usual potentials, a cutoff of 600 eV or four k-points moved an element's in r²SCAN by under 1% on average. No larger cell was tried, and no second code has repeated a film.", "lab_check": "Against seven measured couplings of Zn, Ga and O in crystalline oxides and hydroxides, r²SCAN's median miss was 20%, which misses our bar of 15%, LAK's 20% and HSE06's 18%. r²SCAN's were 20 to 26% too small at three Ga, 43% at the one Zn, and up to 17% too large at three O. With semicore potentials, which we tried afterwards, its median miss was 18%. We found none at In or H, or in a film.", "series": "Quadrupole couplings: added H atoms in amorphous Ga–Zn oxide (Ga:Zn = 5:1)", "cell": {"name": "cell 1, site 136", "atoms_with_no_defect": "Ga60 Zn12 O102", "side_Å": 12.77, "film's_density_g/cm³": 5.2}, "charge": "−1", "hydrogen_is": "a hydroxyl", "atoms_within_4_Å_of_the_defect_or_described_below,_by_their_numbers_in_this_cell,_xyz_in_Å": "H 174: 0.00 0.00 0.00; O 93: -0.41 0.86 -0.20; O 171: -1.16 -2.02 -0.18; Ga 18: -2.07 0.36 -1.07; Ga 57: 0.89 2.12 -0.72; O 89: 2.39 -0.03 1.45; Zn 60: 0.40 -2.77 0.75; Ga 8: 1.30 1.04 2.38; O 136: -0.46 0.66 2.83; O 155: 2.47 1.27 -1.10; O 87: 0.57 1.19 -2.71; O 120: 1.27 2.53 1.21; O 104: -3.08 1.16 0.36; Ga 44: -1.90 -1.94 -1.96; Ga 48: 1.85 -0.11 -2.81; O 133: 0.12 -2.25 2.56; O 121: 2.25 -2.62 0.19; O 158: 1.55 -1.91 -2.45; Zn 68: -2.72 -1.96 0.90; O 147: -2.30 1.71 -2.35; Ga 35: 3.67 0.98 0.31; Ga 20: -0.92 -1.07 3.55; Ga 4: 3.37 -1.66 1.31; O 126: -2.77 -0.91 2.73", "about_this_form": ["A wider search in r²SCAN has since found a lower form at this site and charge.", "Its H is bonded as at charge +1, and metals nearby trap the two further electrons. Except in Ga-rich films with no In, such forms nearly always lie over their site's form at +1 in HSE06, even with the Fermi level at the conduction edge."], "nuclei": [{"nucleus": "²H of atom 174", "is": "a hydroxyl's H", "neighbours_(and_how_many_O_each_metal_has)": "nearest O at 0.970 and 2.34 Å; its O has Ga at 1.89 Å (5 O), Ga at 1.94 Å (3 O)", "C_Q_MHz": {"r²SCAN": 0.287, "LAK": 0.287, "HSE06": 0.288}, "η": {"r²SCAN": 0.07, "LAK": 0.08, "HSE06": 0.07}}, {"nucleus": "¹⁷O of atom 93", "is": "a hydroxyl's O", "neighbours_(and_how_many_O_each_metal_has)": "Ga at 1.89 Å (5 O), Ga at 1.94 Å (3 O); H at 0.970 Å", "from_the_defect_Å": 0.97, "in_the_perfect_film": "Ga at 1.77 Å (4 O), Ga at 1.79 Å (5 O)", "moved_from_there_Å": 0.35, "in_the_perfect_film_in_r²SCAN": {"C_Q_MHz": 5.57, "η": 0.55}, "C_Q_MHz": {"r²SCAN": 7.9, "LAK": 7.75, "HSE06": 7.98}, "η": {"r²SCAN": 0.76, "LAK": 0.86, "HSE06": 0.73}}, {"nucleus": "⁷¹Ga of atom 18", "is": "a metal with a share of the trapped electrons", "neighbours": "O at 1.88, 1.93 and 1.94 Å; nearest metal Ga at 2.47 Å", "from_the_defect_Å": 2.36, "in_the_perfect_film": "O at 1.77, 1.84, 1.86 and 1.87 Å; nearest metal Zn at 2.96 Å", "moved_from_there_Å": 0.49, "s_electrons_gained_in_r²SCAN": 0.13, "in_the_perfect_film_in_r²SCAN": {"C_Q_MHz": -18.2, "η": 0.52}, "C_Q_MHz": {"r²SCAN": -25.2, "LAK": -27.0, "HSE06": -26.7}, "η": {"r²SCAN": 0.64, "LAK": 0.6, "HSE06": 0.62}}, {"nucleus": "⁷¹Ga of atom 44", "is": "a metal with a share of the trapped electrons", "neighbours": "O at 1.87, 1.90 and 1.92 Å; nearest metal Ga at 2.47 Å", "from_the_defect_Å": 3.35, "in_the_perfect_film": "O at 1.79, 1.82, 1.84 and 1.98 Å; nearest metal Ga at 2.77 Å", "moved_from_there_Å": 0.63, "s_electrons_gained_in_r²SCAN": 0.06, "in_the_perfect_film_in_r²SCAN": {"C_Q_MHz": 26.9, "η": 0.28}, "C_Q_MHz": {"r²SCAN": 27.5, "LAK": 27.7, "HSE06": 28.4}, "η": {"r²SCAN": 0.36, "LAK": 0.4, "HSE06": 0.38}}], "other_atoms_within_4_Å": {"columns": "the atom (and its neighbours), its distance from the defect in Å, C_Q in MHz in the perfect film in r²SCAN, the same here in r²SCAN, LAK and HSE06, and η here in r²SCAN", "rows": ["O 171 (GaZn2, was Ga2Zn) 2.34 6.01 4.91 4.73 5.00 0.11", "Ga 57 (5 O) 2.41 24.3 17.2 17.5 17.9 0.83", "O 89 (Ga3) 2.80 5.76 4.79 4.45 4.97 0.80", "Zn 60 (4 O) 2.90 36.2 7.8 8.0 8.1 0.97", "Ga 8 (4 O) 2.91 -20.0 -16.3 -16.3 -16.9 0.40", "O 136 (Ga3) 2.94 6.92 6.41 6.04 6.59 0.28", "O 155 (Ga3Zn) 2.99 2.58 2.61 2.40 2.80 0.36", "O 87 (Ga3) 3.01 -5.42 -5.62 -5.28 -5.85 0.72", "O 120 (Ga3) 3.08 5.33 5.60 5.26 5.78 0.16", "O 104 (Ga3) 3.31 6.32 6.53 6.21 6.68 0.17", "Ga 48 (5 O) 3.37 23.1 21.6 21.8 22.3 0.90", "O 133 (Ga2Zn, was GaZn2) 3.41 5.38 5.05 4.69 5.25 0.38", "O 121 (Ga2Zn) 3.46 5.83 5.89 5.48 6.06 0.35", "O 158 (Ga3) 3.47 6.18 6.06 5.75 6.23 0.43", "Zn 68 (4 O) 3.47 27.2 23.3 23.5 23.9 0.50", "O 147 (Ga3) 3.71 5.49 4.76 4.53 4.96 0.35", "Ga 35 (5 O) 3.81 14.9 17.2 17.6 17.8 0.63", "Ga 20 (5 O) 3.82 -10.9 10.3 10.3 10.5 0.18", "Ga 4 (5 O) 3.98 12.8 -17.1 -17.2 -17.8 0.59", "O 126 (Ga2Zn, was Ga3Zn) 4.00 -2.72 4.22 4.06 4.33 0.42"]}, "run_times": ["r²SCAN ground state, with core levels and field gradients, in VASP, 2 runs (174 to 175 atoms): 551 to 953 s each on 16 vCPUs (AMD EPYC, Intel Xeon).", "LAK ground state, with core levels and field gradients, in VASP (175 atoms): 749 s on 16 vCPUs (AMD EPYC).", "HSE06 ground state, with core levels and field gradients, in VASP (175 atoms): 3,393 s on 16 vCPUs (Intel Xeon)."]}